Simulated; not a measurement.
{"formula": "Na2AgSbCl6", "space_group": "R3", "property": "band gap", "method": {"name": "HSE06, without phonons or spin–orbit coupling, but for the values that name the coupling", "program": "dft", "known_error": "In our tests on 80 compounds of Cu or Ag, HSE06 missed the measured gap by 0.35 eV on average, and was usually too narrow."}, "notes": ["HSE06's band edges were sought on its k-mesh, at points where the ground state's bands lie at or near their edges, and where its own levels pointed to a narrower gap. So a place that symmetry doesn't fix is usually taken from those bands, and is only rough.", "The change that spin–orbit coupling makes to the gap is from HSE06 made self-consistent with it.", "Coordinates of k are in the reciprocal axes of the conventional cell."], "values": {"band_gap_eV": 3.38, "gap_type": "indirect", "valence_top_at": "zone-boundary point k = (0, 0.5, 1)", "conduction_bottom_at": "zone-boundary point k = (0.5, 0, 0.5)", "least_direct_gap_eV": 3.88, "least_direct_gap_at": "near k = (0.58, −0.34, 0.81)", "band_gap_with_spin_orbit_eV": 3.29, "least_direct_gap_with_spin_orbit_eV": 3.66}, "structure": {"cell": {"a": 6.873, "c": 18.449}, "sites": [["Na", "3a", 0, 0, 0], ["Na", "3a", 0, 0, 0.4921], ["Ag", "3a", 0, 0, 0.1974], ["Sb", "3a", 0, 0, 0.6895], ["Cl", "9b", 0.0351, 0.3463, 0.7656], ["Cl", "9b", 0.0346, 0.6746, 0.2658]], "relaxed_in": "r²SCAN+rVV10", "starting_structure": "a calculated one from the Alexandria database"}, "ground_state": {"method": "r²SCAN+rVV10", "program": "dft", "energy_above_hull_meV_per_atom": 30, "band_gap_eV": 2.71, "band_gap_with_spin_orbit_eV": 2.62, "magnetic_order": "none"}, "run_times": {"this_property": ["HSE06 single point with band energies, 2 runs (10 atoms): 21 s (16 k-points, bands at 2 k-points) and 40 s (50 k-points, bands at 3 k-points) on 16 vCPUs (Intel Xeon).", "HSE06+SOC single point with band energies (10 atoms, 16 k-points, bands at 2 k-points): 82 s on 16 vCPUs (Intel Xeon).", "Together these used 38 vCPU-minutes."]}}